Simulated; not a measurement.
{"formula": "Ag3BO3", "space_group": "R-3c", "property": "Seebeck coefficient against doping and temperature", "of": {"carriers": "holes"}, "method": {"name": "Boltzmann equation at a constant relaxation time, on r²SCAN's bands with spin–orbit coupling", "program": "The DFT code and BoltzTraP2 26.3.1", "known_error": "In our only tests with gaps over 1 eV in r²SCAN, on three oxides and TiCoSb, whose gaps reach 2.2 eV, it fell short of all 14 measured coefficients, typically by a third."}, "notes": ["BoltzTraP2 interpolated the bands from 78 k-points that symmetry leaves distinct, and misses further points near the edges by about 3 meV.", "Each mass is that of one parabolic band with as many holes and the same conductivity or Seebeck coefficient. Those are of the holes alone, and count the undoped crystal's own among them.", "The values without an axis are for grains of all orientations side by side.", "While one sign of carrier conducts, the coefficient depends on how the relaxation time changes with energy, and not on its length. The second set of values has scattering in proportion to the density of states, which in doped crystals missed measurements by more, nearly always falling short, and sometimes had the wrong sign.", "Doping only moves the Fermi level in the static crystal's bands, which is crude at 10²¹ per cm³. Phonon drag and polarons are left out, and whether the crystal can be so doped or so heated isn't calculated.", "The remaining notes are on the crystal's structure and ground state.", "r²SCAN puts Cu's and Ag's filled d levels too high, so such a compound's gap is typically 0.8 to 1.5 eV too narrow, and can close."], "caution": "Some of these results are doubtful; see the notes after them.", "values": {"net_doping_per_cm3": [1e+18, 1e+19, 1e+20, 1e+21], "seebeck_coefficient_microvolt_per_K": {"300 K": [724, 526, 327, 125], "600 K": [773, 574, 376, 177], "900 K": [378, 606, 414, 217]}, "seebeck_coefficient_with_scattering_by_density_of_states_microvolt_per_K": {"300 K": [714, 516, 318, 117], "600 K": [754, 558, 359, 156], "900 K": [-661, 430, 390, 192]}, "seebeck_coefficient_by_axis_microvolt_per_K": {"a": {"300 K": [726, 528, 329, 129], "600 K": [784, 586, 387, 191], "900 K": [329, 620, 429, 233]}, "c": {"300 K": [722, 524, 325, 119], "600 K": [758, 560, 361, 158], "900 K": [462, 585, 390, 190]}}, "conductivity_over_relaxation_time_1e18_per_ohm_m_s": {"300 K": [0.0091, 0.091, 0.91, 8.1], "600 K": [0.0064, 0.064, 0.63, 5.7], "900 K": [0.0064, 0.046, 0.45, 4.1]}, "conductivity_over_relaxation_time_by_axis_1e18_per_ohm_m_s": {"a": {"300 K": [0.0073, 0.073, 0.73, 6.5], "600 K": [0.0054, 0.054, 0.53, 4.9], "900 K": [0.006, 0.041, 0.41, 3.8]}, "c": {"300 K": [0.013, 0.13, 1.3, 11], "600 K": [0.0084, 0.084, 0.83, 7.2], "900 K": [0.0071, 0.055, 0.54, 4.8]}}, "undoped_seebeck_coefficient_microvolt_per_K": {"900 K": -553}, "undoped_seebeck_coefficient_with_scattering_by_density_of_states_microvolt_per_K": {"900 K": -652}, "undoped_seebeck_coefficient_by_axis_microvolt_per_K": {"a": {"900 K": -575}, "c": {"900 K": -499}}, "undoped_conductivity_over_relaxation_time_1e18_per_ohm_m_s": {"900 K": 0.0096}, "undoped_conductivity_over_relaxation_time_by_axis_1e18_per_ohm_m_s": {"a": {"900 K": 0.01}, "c": {"900 K": 0.0084}}, "undoped_carriers_of_each_sign_per_cm3": {"900 K": 2e+17}, "fermi_level_below_the_valence_band_top_eV": {"300 K": [-0.17, -0.11, -0.05, 0.03], "600 K": [-0.38, -0.26, -0.14, -0.01], "900 K": [-0.61, -0.44, -0.26, -0.07]}, "conductivity_mass_in_electron_masses": {"300 K": [3.1, 3.1, 3.1, 3.5], "600 K": [4.4, 4.4, 4.5, 5.0], "900 K": [6.2, 6.2, 6.2, 6.8]}, "seebeck_mass_in_electron_masses": {"300 K": [6.0, 6.0, 5.9, 4.7], "600 K": [4.3, 4.3, 4.3, 3.9], "900 K": [3.9, 3.9, 3.9, 3.7]}, "highest_power_factor_over_relaxation_time_1e10_W_per_m_K2_s": {"300 K": 15, "600 K": 18, "900 K": 19}, "doping_at_that_power_factor_per_cm3": {"300 K": 5e+20, "600 K": 8e+20, "900 K": 1e+21}, "seebeck_coefficient_at_that_power_factor_microvolt_per_K": {"300 K": 190, "600 K": 193, "900 K": 217}, "gap_of_these_bands_eV": 1.19}, "structure": {"cell": {"a": 9.93, "c": 13.399}, "sites": [["Ag", "36f", 0.0025, 0.4945, 0.1232], ["B", "12c", 0, 0, 0.1252], ["O", "36f", 0.0093, 0.143, 0.1247]], "relaxed_in": "r²SCAN", "starting_structure": "a measured one from the Crystallography Open Database"}, "ground_state": {"method": "r²SCAN", "program": "dft", "energy_above_hull_meV_per_atom": 0, "magnetic_order": "none"}, "notes_on_the_results": {"notes": ["The undoped crystal's own electrons and holes change the coefficient by 10 μV/K or more up to 10¹⁸ per cm³ at 900 K, and the second set's often at heavier doping and lower temperature too. Those values hang on the gap, and on giving electrons and holes the same relaxation time. r²SCAN usually makes a gap too narrow. HSE06 gives these bands a gap of 2.20 eV.", "The bands have a gap of 1.19 eV, against a gap of 1.19 eV without spin–orbit coupling.", "Within 0.3 eV of their top, the valence bands have maxima at the zone-boundary point k = (0, 0.5, 1) (one valley), at a point near k = (0, 0.38, 0.52) (6 valleys, 0.13 eV lower), at Γ (one valley, 0.16 eV lower), at the zone-boundary point k = (0, 0.5, 1) (3 valleys, 0.23 eV lower) and further off at other points. Here k is in the reciprocal axes of the conventional cell. Valleys with a barrier of under 15 meV between them count as one.", "The undoped values hang on the gap, and the coefficient above all on the assumption that electrons and holes have the same relaxation time. At 300 and 600 K the gap is too wide for the sums to give them.", "The highest power factor is sought among the dopings of 10¹⁷ to 10²¹ per cm³ that give the coefficient the carriers' own sign, and leave the Fermi level within 0.5 eV of the gap. At 900 K it is still rising at one of those limits."]}, "run_times": {"this_property": ["r²SCAN+SOC single point with band energies, 3 runs (28 atoms, 32 k-points): from 15 s (bands at 16 k-points) to 1.7 min (bands at 80 k-points) on 16 vCPUs, summing to 2.9 min.", "BoltzTraP2, band interpolation and Boltzmann transport (28 atoms, 15 bands, 78 irreducible k-points): 3 s on 4 vCPUs (AMD EPYC).", "BoltzTraP2, band interpolation and search for valleys (28 atoms, 15 bands, 78 irreducible k-points): 2 s on 4 vCPUs (AMD EPYC).", "Together these used 46 vCPU-minutes."]}}